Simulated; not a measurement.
{"formula": "CaCu3Al5", "space_group": "Cmcm", "property": "optical response and colour of a metal", "method": {"name": "r²SCAN", "program": "dft", "known_error": "In our tests on 21 metals, its reflectance near 633 nm missed the measured one by 4 percentage points in the median, but by 19 to 28 in copper, TiN and AuAl₂, and in an earlier test by 38 in VN."}, "notes": ["The spectrum is that of independent particles, without local fields or spin–orbit coupling. The free electrons' damping isn't calculated, but taken as 0.1 eV. The transitions between bands are smeared by 0.1 eV, and their lifetimes, which would smooth peaks and dips, are left out.", "A reflectance is a flat surface's at normal incidence, and the colour is that of its mirror reflection in daylight. They and ε are means over polarisations. The film is free-standing and has that mean ε, and the sunlight is AM1.5G. The sphere is far smaller than the wavelength, and a value for a range is a mean over photon energy. The dip is the lowest clear local minimum from 390 to 750 nm, and its place is only rough.", "r²SCAN puts the filled d bands of Cu too high, so any transitions from them begin too low, in a true metal by some tenths of an eV.", "The lowest plasmon is taken as the first energy at which ε₁ rises through zero with an ε₂ under 2, or under 5 if that zero is sharp. The strongest peak of energy loss can lie far higher. Over 8 eV ε₁ often grazes zero, so the plasmon can be many eV wide, and another zero could have counted. Its energy hasn't been tested against measurement."], "values": {"unscreened_plasma_energy_of_free_electrons_eV": 4.49, "least_unscreened_plasma_energy_over_polarisations_eV": 3.76, "polarisation_of_plasmon_and_onset": "along a", "lowest_plasmon_eV": 14.31, "interband_onset_eV": null, "reflectance_percent": {"450 nm": 64, "550 nm": 61, "633 nm": 60, "650 nm": 61}, "permittivity_at_633_nm": {"ε1": -3.8, "ε2": 26}, "dip_in_reflectance": {"wavelength_nm": 600, "reflectance_percent": 60}, "interband_ε2": {"0.5 eV": 60, "0.75 eV": 44, "1 eV": 43, "1.25 eV": 34, "1.5 eV": 28, "2 eV": 26, "3 eV": 16, "5 eV": 4.6}, "plasmonic_quality_−ε1/ε2_at_633_nm": 0.15, "colour_CIELAB": {"L*": 82, "a*": 1, "b*": -3, "C*": 3}, "sunlight_absorbed_by_an_opaque_piece_percent": 35, "daylight_through_a_10_nm_film_percent": 17, "width_of_hyperbolic_range_eV": 0.0, "absorption_of_a_small_sphere_in_water_um2_per_um3": {"400 to 700 nm": 12, "700 to 1350 nm": 4.4}, "mean_interband_ε2_from_800_to_2500_nm": 41}, "structure": {"cell": {"a": 3.932, "b": 12.456, "c": 12.622}, "sites": [["Ca", "4c", 0, 0.1549, 0.25], ["Cu", "4c", 0, 0.8671, 0.25], ["Cu", "8f", 0, 0.3908, 0.542], ["Al", "4a", 0, 0, 0], ["Al", "8f", 0, 0.2006, 0.5655], ["Al", "8f", 0, 0.4404, 0.149]], "relaxed_in": "r²SCAN", "starting_structure": "a calculated one from the Alexandria database"}, "ground_state": {"method": "r²SCAN", "program": "dft", "energy_above_hull_meV_per_atom": 75, "magnetic_order": "none"}, "notes_on_the_results": {"notes": ["The free electrons' plasma energy is 4.49 eV (5.3 along a, 4.3 along b and 3.8 along c). The plasmon is given for light polarised along a, where the crystal conducts best. That polarisation's ε₁ first rises through zero at 2.23 eV, but with an ε₂ of 20 that is too damped to count as a plasmon. The lowest zero that is sharp, or has little loss, is the plasmon at 14.31 eV.", "For light polarised along a, the ε₂ of the transitions between bands is already over 1 at 0.3 eV, the lowest energy that is looked at, so no onset is given. A clear window, in which it stays under 1 just above the plasmon, is looked for only where the plasmon lies under 5 eV.", "At 633 nm, depending on the polarisation, it reflects 57% along a, 62% along b and 63% along c, a contrast of 6 points.", "The absorption of a small sphere of it in water has no strong, clear peak between 0.5 and 5 eV, but rises to 108 μm² per μm³ by 5 eV. The sphere's plasmon needs ε₁ near −3.5 and a small ε₂.", "From 0.73 eV to 1.10 eV, ε₁ is negative for one polarisation and positive for another, and that is the widest of several such stretches. But to count as hyperbolic it has to be larger in size than ε₂ in both, and no such range is 0.05 eV wide. Within that stretch it comes nearest at 0.86 eV, where ε is −29 + 38i along a, 8.6 + 45i along b and −3.9 + 61i along c."]}, "run_times": {"this_property": ["r²SCAN single point with independent-particle optics (18 atoms, 192 k-points, 186 bands, k·p interpolation between the k-points): 3.3 min on 16 vCPUs (Intel Xeon)."]}}